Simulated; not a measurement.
{"formula": "SrNb2O6", "space_group": "P2_1/c", "property": "point defect", "of": {"defect": "Cl on O's site", "site": ["O", "4e", 0.2486, 0.1408, 0.3711]}, "method": {"name": "r²SCAN supercell at one k-point, searched from several starting structures in PBEsol, relaxed in VASP, given its energies by single points in our DFT code, corrected for its size, and set against HSE06's band edges", "program": "VASP 6.6.1 for the supercells' structures, with our DFT code for their energies, our DFT code for the band edges and the permittivity, and pydefect 0.10.1 for the correction", "known_error": "Twenty donors' levels were 0.15 eV from measured ones on average, but the seven deeper than 0.1 eV were 0.4 off and the worst 1.4; formation energies were 0.5 eV off for Schottky and Frenkel pairs, nearly all in halides, and a like calculation of neutral oxygen vacancies was 0.8 eV off. All those tests but the oxygen vacancies' had VASP's energies for the supercells, and not our DFT code's. The cells weren't relaxed again in our DFT code, which would usually change the energies only slightly. A capture's relaxation and emission peak are more sensitive to that."}, "notes": ["Charges from +1 to −1 were calculated, in a supercell of 72 atoms whose images lie 9.5 Å apart. There, at one mean-value k-point, away from Γ, VASP relaxed ten defect structures with PBEsol, and then, with r²SCAN, the best at each charge that the defect held. A relaxation stops, often at its first step in the second functional, once it is predicted to gain under 4 meV more in the first or 8 meV in the second, and that gain is counted. One that runs out of steps may have up to 50 meV left. The size correction (after Kumagai and Oba) uses a static permittivity of 16 to 51 by axis. Of three sites it is on the one that is lowest at a charge of +1, by 0.03 and 0.32 eV in PBEsol. Its other charges were started only there, and on another site its levels may differ. Of the six sites that O has, only three were calculated.", "Only the nearest neighbours are listed, so longer bonds may be left out. In such a compound of Nb, HSE06's gap may be too wide as well as too narrow, and the levels' depths err with it. The edges' error also passes into the formation energies of charged states, and of those with a shallow or localised carrier.", "The remaining notes are on the crystal's structure and ground state.", "In a wide-gap oxide of Ti, V, Nb, Ta, Mo or W, the gap in r²SCAN is typically 0 to 15% below the measured edge of absorption, by our tests."], "caution": "Some of these results are doubtful; see the notes after them.", "values": {"host_band_gap_eV": 4.53, "stable_charges": [1, 0], "further_charges_may_be_stable": true, "transition_levels": [{"charges": "+1/0", "above_valence_band_eV": 4.21, "below_conduction_band_eV": 0.32, "kind": "electron localised at the defect"}], "formation_energy_with_fermi_level_at_valence_band_top_eV": {"+1": -2.19, "0": 2.02}, "formation_energy_with_fermi_level_in_mid_gap_eV": 0.07, "growth_for_these_energies": {"favours_the_defect": "most", "chemical_potentials_from_elements_at_0_K_eV": {"Cl": -2.09, "O": -3.52}, "in_equilibrium_with": ["solid SrCl₂ from the Materials Project", "solid NbO₂ from the Materials Project"]}, "unpaired_electrons": {"+1": 0, "0": 1}, "capture_of_a_carrier": {"charge_before": 0, "captures": "hole", "zero_phonon_line_eV": 4.21, "relaxation_energy_eV": 0.54, "mean_phonon_energy_meV": 79, "huang_rhys_factor": 6.8, "classical_barrier_to_nonradiative_capture_eV": 6.27, "emission_peak_if_radiative_eV": 3.67, "emission_width_at_300_K_eV": 0.51}}, "structure": {"cell": {"a": 7.717, "b": 5.601, "c": 11.046, "beta": 90.32}, "sites": [["Sr", "4e", 0.2499, 0.0352, 0.0391], ["Nb", "4e", 0.0122, 0.5258, 0.144], ["Nb", "4e", 0.4765, 0.0336, 0.3573], ["O", "4e", 0.0336, 0.7187, 0.9743], ["O", "4e", 0.0483, 0.6373, 0.712], ["O", "4e", 0.2486, 0.1408, 0.3711], ["O", "4e", 0.2508, 0.0328, 0.6462], ["O", "4e", 0.4491, 0.6421, 0.7129], ["O", "4e", 0.4668, 0.7195, 0.9743]], "relaxed_in": "r²SCAN", "starting_structure": "a measured one from the Crystallography Open Database"}, "ground_state": {"method": "r²SCAN", "program": "our DFT code", "energy_above_hull_meV_per_atom": 0, "magnetic_order": "none"}, "notes_on_the_results": {"notes": ["Aligned by the mean electrostatic potential, HSE06's valence-band top lies 0.72 eV below r²SCAN's, and its conduction-band bottom 0.30 eV above r²SCAN's, whose gap is 3.51 eV with the supercell's settings. Unless it is said below, a deep level stays put while those edges move, so its depth changes by that edge's shift.", "The formation energies and levels are from single points in our DFT code with r²SCAN, at the same k-point, on the structures that VASP relaxed: the perfect cell's and the defect's at a charge of +1, and also as the trapped electron distorts it. The elements' energies are our DFT code's too, as the chemical potentials are. The structures, the spins, the orbitals that decide which states count and the relaxation that follows a capture are VASP's. So are r²SCAN's own gap and band edges above, and the energy by which the perfect crystal traps a carrier, which therefore compares only roughly with the energies here.", "At the level (+1/0) the electron is localised on and around one Nb (one with 1 Cl and 5 O neighbours). Its energy is taken from the orbital that it fills, in the distorted cell with that orbital empty, since r²SCAN would spread it out, and moves with the conduction-band bottom from r²SCAN to HSE06. It isn't known whether the defect can turn negative, since no starting structure put a second electron into the first one's distortion.", "At a charge of +1, it has 2 Nb at 2.44 to 2.47 Å, 5 O at 2.70 to 2.91 Å and 1 Sr at 2.73 Å, where O had 2 Nb at 1.87 to 2.12 Å, 1 Sr at 2.60 Å and 4 O at 2.76 to 2.81 Å, and lies 0.5 Å off the site. At a charge of 0 the defect has the localised electron. 33% of its orbital is on one Nb, with 29% on another Nb nearby. The first Nb's 5 bonds to O, of 1.86 to 2.17 Å, lengthen by between 0.00 and 0.04 Å, and its bond to Cl, of 2.47 Å, shortens by 0.03 Å.", "At a charge of 0 the defect can capture a hole from the valence-band top, which frees 4.21 eV. The atoms then move, by 1.5 amu^½ Å in mass-weighted distance, and give 0.54 eV to phonons, so the emission peaks at 3.67 eV. Of that relaxation, 0.32 eV is the correction for the cell's size, mostly for the ions' polarisation beyond it. The motion and its forces are only those within the cell. By the forces that set off that motion, the phonons' mean energy is 79 meV, and so the Huang–Rhys factor is 6.8. That makes the band 0.49 eV wide at half its height in the cold, and 0.51 eV at 300 K. The two states' parabolas cross 6.3 eV up, which is the classical barrier to capture without light. Any error in HSE06's gap passes into these energies. Stiff modes rule the phonons' mean energy, so the Huang–Rhys factor is a lower bound. The hole is taken from its band's edge, though by this method it first traps itself in this crystal, by 0.84 eV, which would lower the zero-phonon line by as much. In our tests in GaN, this method's emission peaks were 0.15 to 0.9 eV too low.", "At a charge of −1 the extra electrons spread widely from each of the search's usual starting structures that settled in PBEsol, whose conduction band lies too low. So four distorted starting structures were relaxed again at a k-point where that band lies 0.07 eV higher. None gave a settled structure with those electrons localised in the gap. A DX centre isn't ruled out.", "By this method an electron also traps itself in the perfect crystal, by perhaps 0.20 eV, so no more than the rest of its depth binds it to the defect.", "Cl₂ and O₂ are taken as no richer than at 1000 K and 1 bar, and all else is at 0 K. With the Fermi level less than 2.19 eV above the valence-band top its energy is below zero, so it would form until it had pushed the Fermi level back."]}, "run_times": {"this_property": ["Our DFT code, r²SCAN single point, 5 runs: from 19 s (72 atoms, 1 k-point) to 55 s (72 atoms, 1 k-point, charged cell) on 4 vCPUs (Intel Xeon), summing to 3.3 min.", "Our DFT code, HSE06 single point (36 atoms, 18 k-points): 1.7 min on 16 vCPUs (AMD EPYC 9R45).", "Our DFT code, r²SCAN single point with band energies, 2 runs (36 atoms, 48 k-points): 35 s (bands at 4 k-points) and 85 s (bands at 12 k-points) on 4 vCPUs (Intel Xeon).", "Our DFT code, r²SCAN DFPT Γ-point phonons, permittivity and Born charges with their ground state (36 atoms, 24 k-points, further k-points of its own for the field's response): 7 s on one H100 GPU.", "pydefect, finite-size charge corrections, 13 runs: 2 to 4 s each on 4 vCPUs, summing to 35 s.", "Its runs, timed or not, include those on the perfect crystal, and any on an element, but not those behind its hull of competing phases."]}}